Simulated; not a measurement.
{"formula": "Ti2Pd9Bi", "space_group": "P4/mmm", "property": "Bader charges", "method": {"name": "r²SCAN, with Bader's analysis of the density", "program": "our DFT code", "known_error": "In our tests on over 100 crystals, our DFT code's and VASP's mean charges of an element differed by 0.01 e in the median, and by about 0.3 e at most, in perchlorates, where our DFT code's match a calculation with all the electrons."}, "notes": ["Sites are numbered by element in the order of the structure's list, and are given only where an element's atoms differ by 0.05 e or more.", "A Bader charge is not an oxidation state: in a salt it's usually smaller, and in an alloy it also counts how the atoms share the space.", "Our own script averages the atoms' charges, and gives any maximum of the density on a bond between two like atoms of a non-metal or metalloid to those atoms.", "Electrons between the atoms, as in an electride, count as an atom's unless the density has a maximum there.", "The values leave out spin–orbit coupling."], "structure": {"cell": {"a": 3.957, "c": 11.952}, "sites": [["Ti", "2g", 0, 0, 0.3391], ["Pd", "1c", 0.5, 0.5, 0], ["Pd", "2e", 0, 0.5, 0.5], ["Pd", "2h", 0.5, 0.5, 0.3405], ["Pd", "4i", 0, 0.5, 0.1838], ["Bi", "1a", 0, 0, 0]], "relaxed_in": "r²SCAN", "starting_structure": "a calculated one from the Alexandria database"}, "values": {"mean_charges_e": {"Ti": 1.59, "Pd": -0.42, "Bi": 0.57}, "charges_of_unlike_sites_e": {"Pd1": -0.28, "Pd2": -0.53, "Pd3": -0.46, "Pd4": -0.37}, "mean_basin_volumes_Å3": {"Ti": 9.6, "Pd": 16.5, "Bi": 19.0}}, "ground_state": {"method": "r²SCAN", "program": "our DFT code", "energy_above_hull_meV_per_atom": 13, "magnetic_order": "none"}, "run_times": {"this_property": ["Our DFT code, r²SCAN single point with Bader charges (12 atoms, 486 k-points): 18 s on 4 vCPUs (AMD EPYC)."]}}